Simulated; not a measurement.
{"formula": "La2GaAlBr2", "space_group": "P3m1", "property": "band gap", "method": {"name": "HSE06, without phonons or spin–orbit coupling", "program": "dft", "known_error": "In our tests HSE06 closed several narrow gaps, of up to 0.3 eV, and an optical one of 0.75 eV. A zero can also be false where the real crystal has a lower symmetry."}, "notes": ["The calculation keeps the crystal's symmetry, so it could miss a gap that needs orbitals or charges to order, or atoms to pair."], "values": {"band_gap_eV": 0.0}, "structure": {"cell": {"a": 4.306, "c": 11.064}, "sites": [["La", "1a", 0, 0, 0], ["La", "1a", 0, 0, 0.3986], ["Ga", "1b", "1/3", "2/3", 0.1725], ["Al", "1c", "2/3", "1/3", 0.2189], ["Br", "1b", "1/3", "2/3", 0.5633], ["Br", "1c", "2/3", "1/3", 0.8347]], "relaxed_in": "r²SCAN+rVV10", "starting_structure": "a calculated one from the Open Quantum Materials Database"}, "ground_state": {"method": "r²SCAN+rVV10", "program": "dft", "energy_above_hull_meV_per_atom": 0, "band_gap_eV": 0.0, "magnetic_order": "none"}, "run_times": {"this_property": ["HSE06 single point with band energies (6 atoms, 144 k-points, bands at 3 k-points): 34 s on 16 vCPUs (Intel Xeon)."]}}